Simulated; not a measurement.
{"title": "B₂H₆(g) → BH₃* + BH₃(g), at the two atoms of one dimer (bare Ge and bare Si) on otherwise H-covered Ge(001)-2×1", "sort": "dissociative adsorption", "process": "epitaxy on Ge from the vapour, or its doping, pretreatment or contamination", "equation": "B₂H₆(g) → BH₃* + BH₃(g)", "surface": "H-covered Ge(001)-2×1: rows of dimers, eight to a cell. Each dangling bond bears H, except at the reacting site. The site is the two atoms of one dimer (Ge and Si), which are bare. What it costs to uncover a site isn't counted. In the equation, * marks a group on the surface.", "molecules": ["diborane"], "series": [{"series": "dissociative adsorption, as the site's atoms change (reaction: B₂H₆(g) → BH₃* + BH₃(g); crystal: Ge; face: (001)-2×1; cover of the other sites: H; site: the two atoms of one dimer)", "what_changes": "the site's atoms", "here": "at the two atoms of one dimer (bare Ge and bare Si)"}, {"series": "dissociative adsorption, as the reaction changes (crystal: Ge; face: (001)-2×1; cover of the other sites: H; at the two atoms of one dimer (bare Ge and bare Si))", "what_changes": "the reaction", "here": "B₂H₆(g) → BH₃* + BH₃(g)"}], "method": {"slab": "The slab has 7 atomic layers, and was built at the bulk's r²SCAN+rVV10 lattice constants. Its lowest two layers are held, as is the underside's ending of H. The top's reconstruction and cover were chosen, and weren't tested against others. For this record DFT relaxed all but the 64 held atoms of the slab's 158 (Ge₁₁₁SiH₄₆), in a periodic cell of 16.00 by 16.00 Å at 90° (2.56 nm²) that is 27.5 Å high.", "dft": "Plane-wave PAW DFT in our DFT code, with a cutoff of 510 eV (around which the plane waves fade out), the single k-point (0.25, 0.25), Gaussian smearing of 0.02 eV and a dipole correction. Each gas is one molecule in a box, at the same cutoff. Structures were converged on r²SCAN+rVV10's own forces, to 0.03 eV/Å unless a doubt says otherwise, by our optimiser, in which a learned potential only chooses the next point. Each energy is then a single point with a search for lower electronic states, magnetic ones included. The values in HSE06-D3(BJ), rev-vdW-DF2 and RPBE are such single points on r²SCAN+rVV10's structures, and not those methods' own minima or saddles. RPBE has no dispersion term, so can put a state that dispersion binds, as it does a large adsorbed molecule, far too high.", "search": "Paths were searched with the potential PET-MAD (PET-MAD-S 1.6, learned from r²SCAN without spin), with D3(BJ) added. From 2 choices of reacting atoms it relaxed 109 poses with the bonds half made, tried to climb from 20 of them to saddles, and drove the bonds from 10 other starts, and found 11 paths, repeats included. The choices were of these sorts: one BH₃ stays on the Ge atom; one BH₃ stays on the Si atom. 6 of the lowest paths were then tried in DFT. The record gives one that runs downhill from the gas if there is one, and otherwise the lowest, preferring those without side reactions. Each saddle has a negative curvature in DFT, and was followed down on both sides. A lower path, or another reaction altogether, may exist. Any barrier between the gas and the path's start wasn't searched for in DFT.", "clusters": "A value “on a cluster” is the slab's in HSE06-D3(BJ), plus the named method's less HSE06-D3(BJ)'s on H18B2Ge8Si, which is cut from each structure around the reacting atoms, with H on its 12 cut bonds. A gas is its own cluster. Those runs are our DFT code's, all-electron and scalar-relativistic, with the functionals in x2c-TZVPPall with added diffuse functions, and with no counterpoise correction. Whatever the cluster leaves out, such as most of a molecule's binding by dispersion, stays the hybrid's. As a test of the cut, the change from r²SCAN+rVV10 to HSE06-D3(BJ) in the reaction energy differs by 0.03 eV between cluster and slab, or 13% of that value.", "zero_point_terms": "They are harmonic, from the vibrations of 12 atoms at and around the reacting bonds, with all the others held. Each is for r²SCAN+rVV10's own states, and needn't suit a method whose value is between others.", "warnings": "The optimiser's points go through the program's interface for dynamics, which can warn of a trajectory's energy whenever the search jumps to an unrelated structure. A real change of electronic state at a given structure shows against its single point, and is then listed as a doubt."}, "known_errors": ["This sort of step missed our check against measurements. Against 3 measured activation energies of hydrides' and HCl's sticking on Si(001) and Ge(001), with zero-point terms added and the lowest of our mechanisms for each, r²SCAN+rVV10 was off by 0.33 eV on average (98% of their mean size), and too low in each. On the same structures the error was 0.26 eV (77%) in HSE06-D3(BJ), 0.21 eV (62%) in rev-vdW-DF2, 0.19 eV (57%) in RPBE. An apparent activation energy of sticking is only a rough measure of the saddle's energy from the gas.", "In 94 random steps of this kind, a second search with two to four times the tries found a path more than 0.1 eV lower, or one with no barrier, in 6, where barriers averaged 1.0 eV. Six slower ones hadn't ended, and neither search can find a mechanism that wasn't among its routes.", "On our structures, mostly of non-metals, VASP's single points repeated 133 of r²SCAN+rVV10's barriers to 0.008 eV on average (1% of their mean size), and 159 reaction energies to 0.012 eV (1%). A finer k-mesh moved such values by under 0.01 eV on average (under 1%), and by 0.17 eV at most.", "Energies are electronic ones, extrapolated to no smearing, with no zero-point, thermal or entropy terms and no spin–orbit coupling. They hold for this slab and coverage, and the slab's size wasn't varied for this case."], "reacting_bonds": {"site_and_mechanism": "one BH₃ stays on the Ge atom", "bonds_to_form": ["B159–Ge11"], "bonds_to_break": ["B159–B160", "B159–H161", "B160–H162"], "bonds_free_to_break_or_stay": ["B159–H163"]}, "outcome": "One saddle was found on the path. After that the atoms had to be dragged into the product's bonding, and fell out of it when they were let go, so the path's end is no minimum. The path's end lies 0.23 eV above the saddle, so the whole step needs more than its barrier. The path's largest rise is from intermediate 1 to the products apart.", "values": [{"quantity": "barrier, for a part of the step", "definition": "The energy of the saddle less that of the path's start.", "eV": {"r²SCAN+rVV10": 0.19, "HSE06-D3(BJ)": 0.23, "rev-vdW-DF2": 0.28, "RPBE": 0.31, "ωB97M-V on a cluster": 0.4}, "agreement": "The slab's 3 methods with dispersion span 0.09 eV, or 47% of r²SCAN+rVV10's value.", "zero_point_term_to_add_eV": {"r²SCAN+rVV10": -0.06}}, {"quantity": "saddle's energy from the gas, for a part of the step", "definition": "The energy of the saddle less that of the reactants apart. It's negative where the saddle lies below the gas's level.", "eV": {"r²SCAN+rVV10": -0.11, "HSE06-D3(BJ)": -0.13, "rev-vdW-DF2": 0.03, "RPBE": 0.42, "ωB97M-V on a cluster": 0.07}, "agreement": "The slab's 3 methods with dispersion lie on both sides of zero, and span 0.16 eV, or 145% of r²SCAN+rVV10's value. RPBE, without dispersion, has the opposite sign to r²SCAN+rVV10. ωB97M-V on a cluster has the opposite sign to r²SCAN+rVV10.", "zero_point_term_to_add_eV": {"r²SCAN+rVV10": -0.04}}, {"quantity": "largest rise", "definition": "Each method's own largest rise from one state to a later one, between the reactants and the products, among the states that it calculated. In r²SCAN+rVV10 it's from intermediate 1 to the products apart.", "eV": {"r²SCAN+rVV10": 0.61, "HSE06-D3(BJ)": 0.65, "rev-vdW-DF2": 0.71, "RPBE": 0.63, "ωB97M-V on a cluster": 0.49}, "agreement": "The slab's 3 methods with dispersion span 0.10 eV, or 16% of r²SCAN+rVV10's value.", "zero_point_term_to_add_eV": {"r²SCAN+rVV10": -0.14}}, {"quantity": "adsorption energy", "definition": "The energy of the path's start less that of the reactants apart. It's negative where the gas binds, before it reacts. Only places near the reacting sites were searched.", "eV": {"r²SCAN+rVV10": -0.3, "HSE06-D3(BJ)": -0.36, "rev-vdW-DF2": -0.26, "RPBE": 0.11, "ωB97M-V on a cluster": -0.33}, "agreement": "The slab's 3 methods with dispersion agree on the sign, and span 0.10 eV, or 33% of r²SCAN+rVV10's value. RPBE, without dispersion, has the opposite sign to r²SCAN+rVV10.", "zero_point_term_to_add_eV": {"r²SCAN+rVV10": 0.02}}, {"quantity": "reaction energy", "definition": "The energy of the products apart less that of the reactants apart. It's negative where the step releases energy. The surface after was relaxed from this path's end, and may not be in its lowest form.", "eV": {"r²SCAN+rVV10": 0.23, "HSE06-D3(BJ)": 0.28, "rev-vdW-DF2": 0.45, "RPBE": 0.63, "ωB97M-V on a cluster": 0.16}, "agreement": "The slab's 3 methods with dispersion agree on the sign, and span 0.22 eV, or 96% of r²SCAN+rVV10's value. RPBE, without dispersion, has the same sign as r²SCAN+rVV10.", "zero_point_term_to_add_eV": {"r²SCAN+rVV10": -0.19}}], "notes": ["Where two minima follow each other on the path, the saddle between them wasn't located. They can differ in conformation or in bonding.", "A separate search over sites and conformers found no product of this equation alone that lies more than 0.05 eV below this path's.", "No rate is given, since the barrier or the vibrations that were calculated don't support one.", "HSE06-D3(BJ)'s values, and those on a cluster that build on them, are less sure, since the program warned of the path's start (dispersion reference change)."], "states": {"about": "All of these are r²SCAN+rVV10's, unless a key names another method. An atom's number is its place in the cell, and a bonded neighbour is any atom within about 1.3 times the sum of the covalent radii, which at a saddle can be a mere contact. Energies count from the surface before the step, with any arriving gas far away. An imaginary wavenumber is from DFT's curvature along a direction that the optimiser's model gave, so its size is a lower limit. Stiff vibrations are the harmonic ones above 1300 cm⁻¹, of the atoms around the reacting bonds alone. Bader's charges are left out where their basins were doubtful, and on a slab with covalent bonds between like atoms, where their signs can mislead. Löwdin's are on another scale, and are too positive by the electrons that their orbitals miss, as their mean shows. A slab's gap and edges are those of the whole thin slab at its k-points, surface states and underside included, so they aren't the material's own. Those points omit Γ, so they can overstate even the slab's gap, and serve only to compare states. Where a molecule has no bound empty level, its LUMO is a state of its box. The dipole is the whole cell's, and is positive where its positive end is on top.", "in_order": [{"state": "the surface before the step", "is": "a minimum", "bonded_neighbours_Å": {"Ge11": "Si12 2.42, Ge23 2.52, Ge27 2.52"}, "loewdin_charges_e": {"Ge11": -0.14, "mean of all atoms": 0.03}, "gap_eV": {"r²SCAN+rVV10": 1.11, "HSE06-D3(BJ)": 1.48}, "band_edges_from_the_vacuum_eV": {"r²SCAN+rVV10": {"highest_filled": -5.08, "lowest_empty": -3.97}, "HSE06-D3(BJ)": {"highest_filled": -5.24, "lowest_empty": -3.75}}, "dipole_e_Å": 0.13}, {"state": "the arriving gas", "is": "a molecule of B₂H₆", "lengths_Å": {"B159–B160": 1.75, "B159–H161": 1.31, "B160–H162": 1.31, "B159–H163": 1.19}, "stiff_vibrations_per_cm": [1711, 1884, 2027, 2189, 2600, 2614, 2691, 2706], "bonded_neighbours_Å": {"B159": "H163 1.19, H164 1.19, H162 1.31, H161 1.31, B160 1.75", "B160": "H166 1.19, H165 1.19, H161 1.31, H162 1.31, B159 1.75", "H161": "B160 1.31, B159 1.31", "H162": "B159 1.31, B160 1.31"}, "loewdin_charges_e": {"B159": -0.15, "B160": -0.15, "H161": 0.21, "H162": 0.21, "mean of all atoms": 0.05}, "homo_lumo_gap_eV": {"r²SCAN+rVV10": 6.54, "HSE06-D3(BJ)": 7.48}}, {"state": "the path's start", "is": "a minimum", "energy_eV": -0.3, "lengths_Å": {"B159–Ge11": 3.43, "B159–B160": 1.74, "B159–H161": 1.32, "B160–H162": 1.33, "B159–H163": 1.24}, "stiff_vibrations_per_cm": [1636, 1806, 2043, 2154, 2247, 2619, 2697, 2722], "bonded_neighbours_Å": {"Ge11": "Si12 2.48, Ge23 2.52, Ge27 2.52", "B159": "H164 1.18, H163 1.24, H162 1.30, H161 1.32, B160 1.74", "B160": "H165 1.19, H166 1.19, H161 1.32, H162 1.33, B159 1.74", "H161": "B160 1.32, B159 1.32", "H162": "B159 1.30, B160 1.33"}, "loewdin_charges_e": {"Ge11": -0.18, "B159": -0.12, "B160": -0.15, "H161": 0.23, "H162": 0.22, "mean of all atoms": 0.03}, "gap_eV": {"r²SCAN+rVV10": 1.54, "HSE06-D3(BJ)": 1.94}, "dipole_e_Å": 0.41, "other_bonds_since_the_reactants": "Si12–H163 formed"}, {"state": "the saddle", "is": "a saddle", "energy_eV": -0.11, "lengths_Å": {"B159–Ge11": 2.57, "B159–B160": 1.84, "B159–H161": 1.64, "B160–H162": 1.33, "B159–H163": 1.3}, "angles_deg": {"B160–B159–Ge11": 124, "H161–B159–Ge11": 165, "H163–B159–Ge11": 104}, "imaginary_wavenumber_per_cm": 290, "stiff_vibrations_per_cm": [1535, 1717, 1853, 2083, 2374, 2579, 2665, 2677], "bonded_neighbours_Å": {"Ge11": "Si12 2.46, Ge23 2.49, Ge27 2.50, B159 2.57", "B159": "H164 1.18, H162 1.29, H163 1.30, B160 1.84, Si12 2.34, Ge11 2.57", "B160": "H165 1.19, H166 1.19, H161 1.23, H162 1.33, B159 1.84", "H161": "B160 1.23", "H162": "B159 1.29, B160 1.33"}, "loewdin_charges_e": {"Ge11": -0.09, "B159": -0.15, "B160": -0.34, "H161": 0.17, "H162": 0.22, "mean of all atoms": 0.03}, "gap_eV": {"r²SCAN+rVV10": 1.71, "HSE06-D3(BJ)": 2.09}, "dipole_e_Å": 0.02, "other_bonds_since_the_reactants": "Si12–B159 and Si12–H163 formed"}, {"state": "intermediate 1", "is": "a minimum", "energy_eV": -0.38, "lengths_Å": {"B159–Ge11": 2.11, "B159–B160": 2.15, "B159–H161": 2.46, "B160–H162": 1.39, "B159–H163": 1.38}, "stiff_vibrations_per_cm": [1432, 1581, 1665, 2134, 2480, 2560, 2608, 2660], "bonded_neighbours_Å": {"Ge11": "B159 2.11, Si12 2.43, Ge23 2.45, Ge27 2.45", "B159": "H164 1.19, H162 1.26, H163 1.38, Ge11 2.11, B160 2.15, Si12 2.28", "B160": "H166 1.20, H161 1.20, H165 1.21, H162 1.39, B159 2.15", "H161": "B160 1.20", "H162": "B159 1.26, B160 1.39"}, "loewdin_charges_e": {"Ge11": 0.07, "B159": -0.3, "B160": -0.35, "H161": 0.05, "H162": 0.17, "mean of all atoms": 0.03}, "gap_eV": {"r²SCAN+rVV10": 1.79, "HSE06-D3(BJ)": 2.18}, "dipole_e_Å": -0.36, "other_bonds_since_the_reactants": "Si12–B159 and Si12–H163 formed"}, {"state": "the path's end", "is": "no minimum, but the point to which the atoms were dragged", "energy_eV": 0.12, "lengths_Å": {"B159–Ge11": 2.11, "B159–B160": 3.68, "B159–H161": 3.74, "B160–H162": 2.83, "B159–H163": 1.4}, "other_bonds_since_the_reactants": "Si12–B159 and Si12–H163 formed"}, {"state": "the surface after the step", "is": "a minimum", "lengths_Å": {"B159–Ge11": 2.11, "B159–H163": 1.41}, "stiff_vibrations_per_cm": [1352, 1703, 2535, 2632], "bonded_neighbours_Å": {"Ge11": "B159 2.11, Si12 2.44, Ge23 2.45, Ge27 2.45", "B159": "H162 1.20, H164 1.20, H163 1.41, Ge11 2.11, Si12 2.26", "H162": "B159 1.20"}, "loewdin_charges_e": {"Ge11": 0.08, "B159": -0.45, "H162": 0.08, "mean of all atoms": 0.03}, "gap_eV": {"r²SCAN+rVV10": 1.79, "HSE06-D3(BJ)": 2.18}, "band_edges_from_the_vacuum_eV": {"r²SCAN+rVV10": {"highest_filled": -5.2, "lowest_empty": -3.42}, "HSE06-D3(BJ)": {"highest_filled": -5.38, "lowest_empty": -3.2}}, "dipole_e_Å": 0.08, "other_bonds_since_the_reactants": "Si12–B159 and Si12–H163 formed"}, {"state": "the leaving gas", "is": "a molecule of BH₃", "stiff_vibrations_per_cm": [2558, 2691, 2692], "bonded_neighbours_Å": {"B160": "H166 1.19, H161 1.19, H165 1.19", "H161": "B160 1.19"}, "loewdin_charges_e": {"B160": 0.02, "H161": 0.06, "mean of all atoms": 0.05}, "homo_lumo_gap_eV": {"r²SCAN+rVV10": 6.27, "HSE06-D3(BJ)": 7.17}}]}, "structures": {"about": "Positions in Å of the reacting groups and the atoms that hold them, with the vacuum along +z. The slab is periodic in its plane, so two bonded atoms may be printed a cell apart. The minima and saddles are r²SCAN+rVV10's.", "the path's start": "Ge11 8.60 8.00 15.71; Si12 10.96 8.00 14.99; Ge23 8.13 6.10 14.12; Ge27 8.13 9.90 14.12; B159 11.40 7.72 17.67; B160 11.51 8.93 18.92; H161 12.34 7.97 18.57; H162 10.55 8.62 18.06; H163 11.93 8.06 16.61; H164 11.00 6.62 17.80; H165 11.97 9.98 18.64; H166 11.10 8.66 20.00", "the saddle": "Ge11 8.60 7.99 15.58; Si12 10.98 8.00 15.00; Ge23 8.14 6.04 14.09; Ge27 8.15 9.95 14.10; B159 10.51 7.82 17.28; B160 10.79 9.03 18.63; H161 11.54 8.06 18.53; H162 9.88 8.89 17.67; H163 11.58 7.96 16.57; H164 10.21 6.70 17.54; H165 11.32 10.06 18.33; H166 10.10 8.93 19.60", "the surface after the step": "Ge11 8.65 8.00 15.39; Si12 11.06 8.00 15.04; Ge23 8.13 6.00 14.08; Ge27 8.13 10.01 14.08; B159 9.98 8.00 17.03; H162 9.98 9.05 17.61; H163 11.33 8.00 16.63; H164 9.98 6.96 17.62"}, "run_times": ["relaxations with the learned potential PET-MAD and D3(BJ) (158 atoms): 51 s on 8 vCPUs (AMD EPYC).", "r²SCAN+rVV10 relaxation in our DFT code, with the learned potential PET-MAD choosing the steps, 12 runs (158 to 166 atoms): 195 to 654 s each on 16 vCPUs (AMD EPYC, Intel Xeon).", "r²SCAN+rVV10 single point in our DFT code, with a search for lower electronic states, 16 runs (158 to 166 atoms): 317 to 1,430 s each on 16 vCPUs (AMD EPYC, Intel Xeon, Intel Xeon 6975P-C).", "search for the step's paths with the learned potential PET-MAD and D3(BJ) (166 atoms): 6,936 s on 16 vCPUs (AMD EPYC).", "r²SCAN+rVV10 relaxation of a molecule in our DFT code, with the learned potential PET-MAD choosing the steps, 2 runs (4 to 8 atoms): 18 to 57 s each on 8 vCPUs (AMD EPYC, Intel Xeon).", "r²SCAN+rVV10 single point of a molecule in our DFT code, with a search for lower electronic states, 2 runs (4 to 8 atoms): 19 to 69 s each on 8 vCPUs (AMD EPYC, Intel Xeon).", "r²SCAN+rVV10 search for saddles and their ends in our DFT code, with the learned potential PET-MAD choosing the steps (166 atoms): 6,929 s on 16 vCPUs (AMD EPYC).", "search for the lowest product with the learned potential PET-MAD and D3(BJ) (166 atoms): 234 s on 16 vCPUs (Intel Xeon).", "rev-vdW-DF2 single point of a molecule in our DFT code, with a search for lower electronic states, 2 runs (4 to 8 atoms): 9 to 30 s each on 8 vCPUs (AMD EPYC, Intel Xeon).", "RPBE single point of a molecule in our DFT code, with a search for lower electronic states, 2 runs (4 to 8 atoms): 6 to 17 s each on 8 vCPUs (AMD EPYC, Intel Xeon).", "HSE06-D3(BJ) single point of a molecule in our DFT code, with a search for lower electronic states, 2 runs (4 to 8 atoms): 13 to 28 s each on 8 vCPUs (AMD EPYC, Intel Xeon).", "rev-vdW-DF2 single point in our DFT code, with a search for lower electronic states (158 atoms): 185 s on 16 vCPUs (AMD EPYC).", "RPBE single point in our DFT code, with a search for lower electronic states (158 atoms): 304 s on 16 vCPUs (Intel Xeon).", "a run of our DFT code that needed more memory (158 atoms): 569 s on 16 vCPUs (AMD EPYC).", "HSE06-D3(BJ) single point in our DFT code, with a search for lower electronic states (158 atoms): 42 s on one H100.", "rev-vdW-DF2 single points on 4 structures in our DFT code, with a search for lower electronic states (166 atoms): 1,299 s on 16 vCPUs (Intel Xeon).", "RPBE single points on 4 structures in our DFT code, with a search for lower electronic states (166 atoms): 822 s on 16 vCPUs (Intel Xeon).", "HSE06-D3(BJ) single points on 4 structures in our DFT code, with a search for lower electronic states (166 atoms): 219 s on one H100.", "r²SCAN+rVV10 force constants by finite differences in our DFT code, 5 runs (158 to 166 atoms): 1,311 to 4,455 s each on 16 vCPUs (AMD EPYC, Intel Xeon).", "r²SCAN+rVV10 force constants by finite differences in our DFT code, 2 runs (4 to 8 atoms): 83 to 143 s each on 8 vCPUs (AMD EPYC, Intel Xeon).", "single points of a molecule or a capped cluster in HSE06-D3(BJ), ωB97M-V, r²SCAN+rVV10, in a triple-zeta basis, in our DFT code, 4 runs (4 to 25 atoms): 3 to 134 s each on 8 vCPUs (AMD EPYC, Intel Xeon).", "single points of a molecule or a capped cluster in HSE06-D3(BJ), ωB97M-V, r²SCAN+rVV10, in a triple-zeta basis, in our DFT code, 3 runs (29 atoms): 31 to 42 s each on 16 vCPUs (AMD EPYC)."]}